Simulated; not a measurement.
{"formula": "FeRh12Ir3", "space_group": "P4/mmm", "property": "altermagnetism and spin splitting", "method": {"name": "r²SCAN", "program": "dft", "known_error": "Its classing of a given order agreed with a second analysis for all 137 antiferromagnets in our tests, so it is as sure as the calculated order and structure."}, "notes": ["In the calculated order, spins are opposed in half of the Fe–Fe pairs at 3.80 Å and in all at 5.38 Å. The real crystal's pattern can be another.", "The values leave out spin–orbit coupling.", "The remaining notes are on the crystal's structure and ground state.", "r²SCAN puts the magnetic metals Cr, Fe and Co too low in energy beside many of their compounds, so one that has been made can seem unstable, most of all where that element is among its competing phases.", "r²SCAN can give a metal moments that are too large, or that the real one lacks, and can choose the wrong order."], "structure": {"cell": {"a": 3.801, "c": 15.213}, "sites": [["Fe", "1a", 0, 0, 0], ["Rh", "1c", 0.5, 0.5, 0], ["Rh", "1d", 0.5, 0.5, 0.5], ["Rh", "2h", 0.5, 0.5, 0.2493], ["Rh", "4i", 0, 0.5, 0.1242], ["Rh", "4i", 0, 0.5, 0.3742], ["Ir", "1b", 0, 0, 0.5], ["Ir", "2g", 0, 0, 0.2492]], "relaxed_in": "r²SCAN", "starting_structure": "a calculated one from the Alexandria database"}, "values": {"is_altermagnet": false, "largest_spin_moment_within_a_sphere_μB": 3.39}, "ground_state": {"method": "r²SCAN", "program": "dft", "energy_above_hull_meV_per_atom": 20, "magnetic_order": "antiferromagnetic"}, "notes_on_the_results": {"notes": ["It isn't an altermagnet, since a translation takes one spin's atoms to the other's, which makes the two spins' bands the same at every k-point. None of the orders that were searched is one."]}}